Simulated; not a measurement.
{"formula": "Hf2Se3S", "space_group": "P-3m1", "property": "dielectric response", "method": {"name": "r²SCAN perturbation theory for the field, and r²SCAN+rVV10 finite displacements for the vibrations, at 0 K", "program": "dft"}, "notes": ["In our tests on crystals that have gaps under 1.5 eV and no Pb or Bi, the electronic permittivity was up to 40% off.", "The indices and the reflectance, at normal incidence, hold well below the gap and above the vibrations, and the polarisability is by Clausius and Mossotti's relation. A single permittivity is a mean over directions, and the single index and the reflectance follow from the mean electronic permittivity. The principal indices are listed lowest first, and the birefringence is their spread.", "Tensors have x along a and y in the plane of a and b, and a Born tensor is that of the atom at its site's listed position, with a row for each direction of the field. An element's sites are numbered in the structure's order.", "The listed frequencies are harmonic, at Γ and transverse, with each degenerate set given once. Stability away from Γ wasn't calculated.", "The values leave out spin–orbit coupling.", "The remaining notes are on the crystal's structure and ground state.", "With spin–orbit coupling a gap in r²SCAN+rVV10 is usually too narrow, so it needn't be nearer the real one than the gap without."], "caution": "Some of these results are doubtful; see the notes after them.", "values": {"static_permittivity": 30.1, "electronic_permittivity": 9.07, "ionic_permittivity": 21.0, "refractive_index": 3.01, "principal_refractive_indices": [2.366, 3.287, 3.287], "birefringence": 0.921, "reflectance_below_the_gap": 0.251, "electronic_polarisability_Å3_per_formula_unit": 25.7, "static_permittivity_tensor": [[42.1, 0, 0], [0, 42.1, 0], [0, 0, 6.15]], "electronic_permittivity_tensor": [[10.8, 0, 0], [0, 10.8, 0], [0, 0, 5.6]], "born_charges_e": [{"site": "Hf1", "mean": 5.24, "tensor": [[6.9, 0, 0], [0, 6.9, 0], [0, 0, 1.93]]}, {"site": "Hf2", "mean": 5.08, "tensor": [[6.98, 0, 0], [0, 6.43, -0.16], [0, -0.15, 1.81]]}, {"site": "Se", "mean": -2.53, "tensor": [[-3.41, 0.12, 0.01], [0.12, -3.27, 0], [-0.06, 0.04, -0.9]]}, {"site": "S", "mean": -2.65, "tensor": [[-3.48, 0, 0], [0, -3.48, 0], [0, 0, -0.99]]}], "infrared_active_frequencies_cm-1": [58, 59, 74, 109, 123, 136, 148, 180, 218, 223, 226, 292], "permittivity_that_each_adds": [0.11, 0.0, 0.02, 18.8, 0.13, 0.0, 0.85, 0.0, 0.03, 0.13, 0.89, 0.05], "other_optical_frequencies_cm-1": [77, 123, 147, 152, 171, 181, 193, 202, 288, 289], "highest_polar_longitudinal_frequency_cm-1": 297}, "structure": {"cell": {"a": 7.438, "c": 6.157}, "sites": [["Hf", "1a", 0, 0, 0], ["Hf", "3e", 0.5, 0, 0], ["Se", "6i", 0.1664, 0.8336, 0.2564], ["S", "2d", "1/3", "2/3", 0.7757]], "relaxed_in": "r²SCAN+rVV10", "starting_structure": "a calculated one from the Alexandria database"}, "ground_state": {"method": "r²SCAN+rVV10", "program": "dft", "energy_above_hull_meV_per_atom": 3, "magnetic_order": "none"}, "notes_on_the_results": {"notes": ["The least direct gap is only 0.97 eV in r²SCAN+rVV10, whose gaps are usually too narrow, so the electronic permittivity and the figures that grow with it may be too large. In our tests r²SCAN's ε∞ was 7% above measurement in GaAs, but 29% in Cu₂O, whose band edge has d states.", "Of the 21.0 that the ions add to the mean permittivity, 18.8 comes from the vibration at 109 cm⁻¹ (kinetic energy 57% Se and 41% Hf). The lowest vibration that adds 0.1 or more is at 58 cm⁻¹ (85% Hf and 12% Se), and adds 0.11. The polar vibrations' mean frequency, weighted by what each adds and taken over inverse squares, is 112 cm⁻¹.", "The lowest optical vibration's kinetic energy is 85% Hf and 12% Se, and the highest one's 78% S and 21% Hf.", "The structure's symmetry forbids piezoelectricity.", "The remaining notes are on the crystal's structure and ground state.", "At its size, the gap in r²SCAN+rVV10 is typically 20 to 40% too narrow, by our tests, and can be under half the real one."], "on_the_method": {"known_error": "In our tests against measurements, in r²SCAN, electronic permittivities over 5, in transition metals' compounds, were typically 16% too high (12 crystals), and static ones from 20 to 40 were 16% off (20, mostly measured at room temperature)."}}, "run_times": {"this_property": ["r²SCAN+rVV10 finite-difference Γ-point phonons with their ground state (12 atoms, 5×5×5 k-mesh): 1.8 min on 16 vCPUs (AMD EPYC).", "r²SCAN DFPT permittivity and Born charges with their ground state (12 atoms, 5×5×5 k-mesh, 252-point k-mesh for the density and further k-points of its own for the field's response): 99 s on 16 vCPUs (AMD EPYC).", "Together these used 56 vCPU-minutes."]}}